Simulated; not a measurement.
{"formula": "Sr3Mo2N6", "space_group": "Imm2", "property": "Pockels effect", "method": {"name": "r²SCAN perturbation theory for χ⁽²⁾, the Raman tensors, the Born charges and the vibrations at Γ, in a clamped cell at 0 K and at low optical frequency", "program": "The DFT code, with our own scripts for combining those by Veithen, Gonze and Ghosez's formula", "known_error": "In our tests on three crystals whose gaps in r²SCAN are under 1.5 eV, CdSe's r was 0.9 times the measured one, GaAs's 1.4 times, and CuCl's had the wrong sign."}, "notes": ["r is in Voigt's notation, with x, y and z along a, b and c. Symmetry gives the entries that aren't listed, and all change sign in the inverted crystal.", "Each largest value is over all polarisations of the light and directions of the field. The field's sense, which isn't given, is the one that makes r positive, and its parts' signs follow that.", "A field E changes the refractive index n by −n³rE/2.", "The remaining notes are on the crystal's structure and ground state.", "The gap in r²SCAN is typically 20 to 30% too narrow, by our tests."], "caution": "The crystal's structure or ground state is in some doubt; see the notes after the results.", "structure": {"cell": {"a": 3.575, "b": 20.623, "c": 4.77}, "sites": [["Sr", "2a", 0, 0, 0], ["Sr", "4d", 0, 0.1836, 0.0738], ["Mo", "4d", 0, 0.3939, 0.0537], ["N", "4d", 0, 0.0765, 0.439], ["N", "4d", 0, 0.3074, 0.9941], ["N", "4d", 0, 0.4054, 0.4257]], "relaxed_in": "r²SCAN", "starting_structure": "a guess, made by putting other elements into another crystal's structure, and relaxing or resizing it with learned potentials"}, "values": {"largest_r_pm_per_V": 8.09, "largest_n3r_pm_per_V": 149, "largest_n3r_over_the_permittivity_along_the_field_pm_per_V": 7.51, "of_the_largest_r": {"light_polarised": "at θ = 46° from z and φ = 0° from x", "field": "at θ = 71° from z and φ = 0° from x", "electrons_part_pm_per_V": 3.22, "ions_part_pm_per_V": 4.87, "clamped_permittivity_along_the_field": 21.7, "vibrations_that_give_most": [{"frequency_cm-1": 519, "part_pm_per_V": 2.66, "kinetic_energy": "94% on N"}, {"frequency_cm-1": 379, "part_pm_per_V": 2.42, "kinetic_energy": "86% on N and 13% on Mo"}]}, "of_the_largest_n3r_over_the_permittivity": {"light_polarised": "at θ = 59° from z and φ = 0° from x", "field": "at θ = 40° from z and φ = 0° from x", "refractive_index": 2.701, "r_pm_per_V": 6.75, "electrons_part_pm_per_V": 2.97, "ions_part_pm_per_V": 3.78, "clamped_permittivity_along_the_field": 17.7, "vibrations_that_give_most": [{"frequency_cm-1": 519, "part_pm_per_V": 1.6, "kinetic_energy": "94% on N"}, {"frequency_cm-1": 379, "part_pm_per_V": 1.46, "kinetic_energy": "86% on N and 13% on Mo"}]}, "r_pm_per_V": {"r51": 7.65, "r13": 3.72, "r33": 1.51, "r23": 0.73, "r42": 0.69}, "electrons_parts_pm_per_V": {"r51": 2.96, "r13": 2.16, "r33": 0.36, "r23": 0.46, "r42": 0.42}, "ions_parts_pm_per_V": {"r51": 4.69, "r13": 1.56, "r33": 1.15, "r23": 0.27, "r42": 0.27}, "refractive_indices_for_light_polarised": {"along a": 2.83, "along b": 2.306, "along c": 2.421}}, "ground_state": {"method": "r²SCAN", "program": "dft", "energy_above_hull_meV_per_atom": 0, "magnetic_order": "none"}, "notes_on_the_results": {"notes": ["The electrons' response keeps r²SCAN's own gap, which is about 1.4 eV on its k-mesh, though a mesh can miss the band edges. The cell is clamped, as above its acoustic resonances, so the part that a piezoelectric strain adds is left out.", "The product n³r is largest for about the same light and field as r.", "The remaining notes are on the crystal's structure and ground state.", "The crystal's relaxation moved far from the starting structure.", "The crystal's relaxation began in space group C2 with 11 atoms in the primitive cell, and ended within 0.03 Å of the higher symmetry of space group Imm2."]}, "run_times": {"this_property": ["r²SCAN DFPT Raman tensors and χ⁽²⁾ with their ground state (11 atoms, 64 k-points, 432-point k-mesh for the density and further k-points of its own for the field's response): 3.1 min on 16 vCPUs (AMD EPYC).", "r²SCAN DFPT Γ-point phonons, permittivity and Born charges with their ground state (11 atoms, 80 k-points, further k-points of its own for the field's response): 32 s on 16 vCPUs (AMD EPYC).", "Together these used 58 vCPU-minutes."]}}